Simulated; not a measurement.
{"formula": "Ca2Rh5GeSi2", "space_group": "P4/mbm", "property": "plasma frequency and Fermi velocity", "method": {"name": "r²SCAN", "program": "The DFT code and BoltzTraP2 26.3.1", "known_error": "In our tests on 28 metals, its plasma frequencies missed the measured ones by 13% in the median and were mostly too high, most of all in the magnets Fe and FeSn, at 1.7 and 2.6 times the measured."}, "notes": ["BoltzTraP2 interpolated the bands from 1179 irreducible k-points. The sums over the Fermi surface are at 300 K, without spin–orbit coupling. The plasma frequency is Drude's, unscreened. All electrons are taken to have one mean free path λ, which isn't calculated. Correlations that make electrons heavier are left out."], "structure": {"cell": {"a": 9.76, "c": 3.317}, "sites": [["Ca", "4g", 0.1735, 0.6735, 0], ["Rh", "2c", 0, 0.5, 0.5], ["Rh", "8j", 0.0687, 0.2084, 0.5], ["Ge", "2a", 0, 0, 0], ["Si", "4g", 0.374, 0.874, 0]], "relaxed_in": "r²SCAN", "starting_structure": "a calculated one from the Alexandria database"}, "values": {"plasma_frequency_eV": 2.87, "rms_fermi_velocity_1e5_m_per_s": 4.61, "resistivity_times_mean_free_path_1e-16_ohm_m2": 28.8, "lowest_plasma_frequency_eV": 1.95, "highest_plasma_frequency_eV": 4.14, "resistivity_times_mean_free_path_along_best_axis_1e-16_ohm_m2": 14.7, "resistivity_times_mean_free_path_along_worst_axis_1e-16_ohm_m2": 55.8}, "ground_state": {"method": "r²SCAN", "program": "dft", "energy_above_hull_meV_per_atom": 79, "magnetic_order": "none"}, "notes_on_the_results": {"notes": ["The plasma frequency is 1.95 eV in the ab plane and 4.14 along c, with a root mean square of 2.87. On their own k-mesh, these sums have 0.24 states per eV and atom at the Fermi level.", "The resistivity times λ is 55.8 × 10⁻¹⁶ Ω m² in the ab plane and 14.7 along c, with a harmonic mean of 28.8."]}, "run_times": {"this_property": ["r²SCAN single point with band energies, 10 runs (20 atoms, 144 k-points): from 12 s (bands at 36 k-points) to 50 s (bands at 590 k-points) on 16 vCPUs (Intel Xeon), summing to 6.0 min.", "BoltzTraP2, band interpolation and Boltzmann transport, 5 runs (20 atoms, 9 bands): from 2 s (36 irreducible k-points) to 9 s (1,179 irreducible k-points) on 4 vCPUs (AMD EPYC), summing to 18 s.", "Together these used 98 vCPU-minutes."]}}